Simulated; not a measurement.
{"what": "Modifying a surface, as before an etch: added H, on bare Rh(111)", "coverage": "9 H atoms in the cell, which is 12.1 per nm², or 3/4 for each (1×1) cell of the unreconstructed face", "series": "The coverage changes, through 1, 3, 4, 6, 9, 12 and 18 in the cell.", "method": "Plane-wave PAW DFT in our DFT code, with a smooth cutoff centred on 570 eV, a shifted 4×4 mesh, a dipole correction, and Gaussian smearing of 0.2 eV, extrapolated to zero. Slabs and gases were relaxed in r²SCAN+rVV10. RPBE and rev-vdW-DF2 are single points on the r²SCAN+rVV10 structures and lattice, and of those only rev-vdW-DF2 has dispersion. The cell keeps the untreated lattice, so a modified layer can be strained. Energies have no zero-point, thermal or spin–orbit terms, and none is a barrier. Each slab's energy had a search for lower electronic states, spin-polarised ones included. Each gas is the lowest of a few shapes, in each functional's own lowest spin, which needn't be the measured ground state.", "starting_surface": "Rh₆₀, over 74.6 Å². The slab was cut from the bulk crystal, with 5 atomic layers. The lowest 2 are held at the bulk's places.", "search": "Basin hopping with short anneals, on the learned potentials PET-MAD-XS and PET-MAD-S (1.6), which have no spin, tried 11,766 structures, with the added atoms on the surface, in its bonds and beneath it. The lowest structures with other added elements were also tried here, first on a learned potential. The surface's own atoms could move, but none was added or lost. A structure didn't count if a molecule had come off (but for a hydride that hydrogen bonds hold), if two like added atoms had bonded, if one lay among the held atoms, or if it stood over 6 Å above the starting top. DFT calculated 16 of them and relaxed 4, with PET-MAD-S choosing the optimiser's steps. The lowest in this cell needn't be the real surface's form, nor one that it can reach.", "known_errors": "This kind's check against measurements passed for structures, and missed for energies and levels. In r²SCAN+rVV10, 25 bond lengths of adatoms on metals, Si and Ge were off by a mean 1.3% (0.03 Å), and the commonest site was right in all 30 layers, though for I on Ni(100) the lowest structure was a rebuilt one, and not the measured overlayer. It overbound H, O, Cl and I on metals by a mean 12% of the bond to the free atom (0.41 eV in 14 cases, against a mark of 8%), and by 28% in the four with a halogen. On those 14, rev-vdW-DF2 erred by 12% and RPBE by 5%. They take the lowest calculated coverage, which can be below the measured one. In r²SCAN+rVV10, eight changes of a work function, ionisation energy or electron affinity were off by a mean 38% (0.51 eV, against a mark of 25%), and 11 of 12 measured signs were right. The largest error was 87% (2.6 eV), for O on diamond, where the search found a rebuilt layer that the real surface needn't have. Against nine measured enthalpies of reactions among main-group gases, the bare electronic energies were off by a mean 2% (0.16 eV) in r²SCAN+rVV10, 8% in RPBE, 5% in rev-vdW-DF2 and 2% in HSE06. Against four of tungsten's fluorides, which also lack spin–orbit coupling, r²SCAN+rVV10 overbound by a mean 7% (0.9 eV). Removal energies haven't been checked against measurements, and aren't etch rates. They can jump by several eV between coverages, with how well the hole heals. Of about 1,600 whose remaining atoms another calculation also reached, a fifth were over 10% lower with the rest in its lowest known form. RPBE's removal energies can be far below the others'. In one test each on Si, TiN and HfO₂, relaxing the slabs in RPBE at its own volume raised them by 1, 5 and 19% (up to 0.65 eV), which closed under a fifth of that difference. A second search, twice as hard and from another seed, ended over 0.05 eV a cell above or below the first in 3 of 78 plain overlayers, and in 33 of 76 rebuilt layers. Those 33 differed by a median 3% of the mean reaction energy (0.04 eV), and four by over 10%. On the same structures and one k-point, VASP differed from our DFT code by a mean 0.7% in both 173 reaction energies (0.01 eV) and 100 removal energies (0.03 eV).", "doubts": ["Some of these results are doubtful; see the notes after them."], "lowest_structure_in_r²SCAN+rVV10": "The added atoms lie on the surface, and break none of its back bonds.", "reaction_energies_eV (negative is downhill)": [{"reaction": "1/2 H₂(g) → H(surface)", "mean_from_the_starting_surface": {"r²SCAN+rVV10": -0.61, "RPBE": -0.33, "rev-vdW-DF2": -0.49}, "methods_on_its_sign": "they agree", "mean_from_6_to_9_in_the_cell": {"r²SCAN+rVV10": -0.58, "RPBE": -0.29, "rev-vdW-DF2": -0.46}}, {"reaction": "H(g) → H(surface)", "mean_from_the_starting_surface": {"r²SCAN+rVV10": -2.94, "RPBE": -2.62, "rev-vdW-DF2": -2.92}, "methods_on_its_sign": "they agree"}], "taking_off_an_atom": {"about": "The energy to take one atom of the surface into the gas, alone or with ligands from within 5 Å. PET-MAD-S ranked up to 12 unlike atoms that have enough within that reach, mostly with only their own and the nearest others, and DFT relaxed what the easiest of those left behind. That had no further search, so each value is an upper bound on its reaction's energy in this cell. A lone atom was taken from a modified site. Bonds and moves are net changes, since a like atom can drop into the hole. Only these products were tried.", "from_this_surface": [{"leaves_as": "Rh(g)", "its_unpaired_electrons_in_r²SCAN+rVV10": 3, "energy_eV": {"r²SCAN+rVV10": 7.05, "RPBE": 5.96, "rev-vdW-DF2": 7.27}, "methods_on_the_sign": "they agree", "bonds_cut": {"Rh–Rh": 9, "Rh–H": 2}, "atoms_tried": 5, "largest_move_of_the_rest_Å": 0.2, "doubts": ["Some of these results are doubtful; see the notes after them."], "notes_on_the_results": {"doubts": ["It's magnetic in r²SCAN+rVV10 (7.2 μB over all atoms) but hardly or not at all in RPBE, so that may be r²SCAN's known excess of magnetism."]}}], "from_the_starting_surface": [{"leaves_as": "Rh(g)", "its_unpaired_electrons_in_r²SCAN+rVV10": 3, "energy_eV": {"r²SCAN+rVV10": 7.18, "RPBE": 6.11, "rev-vdW-DF2": 7.41}, "methods_on_the_sign": "they agree", "bonds_cut": {"Rh–Rh": 9}, "atoms_tried": 1, "largest_move_of_the_rest_Å": 0.04, "doubts": ["Some of these results are doubtful; see the notes after them."], "notes_on_the_results": {"doubts": ["It's magnetic in r²SCAN+rVV10 (10.7 μB over all atoms) but hardly or not at all in RPBE, so that may be r²SCAN's known excess of magnetism.", "In r²SCAN+rVV10 the program warned of: unconfirmed state.", "In RPBE the program warned of: unconfirmed state.", "In rev-vdW-DF2 the program warned of: unconfirmed state."]}}]}, "the_modified_layer": {"about": "All in r²SCAN+rVV10, as means over each group. For the surface's own atoms, two numbers are the values before and after the modification. Bonds are judged by distance. A back bond joins two of the starting surface's atoms, other than H and terminal groups, and counts as broken once it's 25% longer or another atom has gone into it. ICOHP (more negative for a stronger covalent bond, and not a bond energy) and the bond order ICOBI come from our DFT code's own, still provisional projection, and compare only between bonds of the same elements. Bader's charges are left out where their basins are in doubt. Löwdin's depend on the projection, and show only trends.", "added_atoms": [{"atoms": "9 H, bonded to 3 Rh, in an fcc hollow", "height_over_those_Å": 0.97, "Bader_charge_e": -0.16, "Löwdin_charge_e": -0.15, "H–Rh": {"length_Å": 1.832, "ICOHP_eV": -1.63, "ICOBI": 0.24}}], "lowest_and_highest_added_atom_over_the_starting_top_Å": [1.01, 1.02], "mean_distance_to_the_nearest_like_added_atom_Å": {"H": 2.67}, "the_surface's_atoms": [{"atoms": "2 Rh, bonded to 1 H of the added atoms", "rise_Å": 0.0, "Bader_charge_e": [-0.05, 0.03], "change_of_Löwdin_charge_e": 0.08, "size_of_the_Hirshfeld_moment_μB": [0.26, 0.09], "back_bonds_an_atom": {"before": 9.0, "kept": 9.0}, "kept_back_bonds": {"to": "Rh", "length_Å": [2.668, 2.656], "ICOHP_eV": [-1.27, -1.24], "ICOBI": [0.255, 0.237]}}, {"atoms": "5 Rh, bonded to 2 H of the added atoms", "rise_Å": 0.03, "Bader_charge_e": [-0.05, 0.08], "change_of_Löwdin_charge_e": 0.1, "size_of_the_Hirshfeld_moment_μB": [0.26, 0.07], "back_bonds_an_atom": {"before": 9.0, "kept": 9.0}, "kept_back_bonds": {"to": "Rh", "length_Å": [2.668, 2.674], "ICOHP_eV": [-1.27, -1.15], "ICOBI": [0.255, 0.217]}}, {"atoms": "5 Rh, bonded to 3 H of the added atoms", "rise_Å": 0.06, "Bader_charge_e": [-0.05, 0.13], "change_of_Löwdin_charge_e": 0.13, "size_of_the_Hirshfeld_moment_μB": [0.26, 0.06], "back_bonds_an_atom": {"before": 9.0, "kept": 9.0}, "kept_back_bonds": {"to": "Rh", "length_Å": [2.668, 2.696], "ICOHP_eV": [-1.27, -1.05], "ICOBI": [0.255, 0.197]}}], "broken_back_bonds_in_the_cell": 0, "the_cell's_net_and_summed_absolute_moments_μB": {"before": [8.81, 10.3], "after": [2.42, 7.0], "note": "4.7 of that last sum lies on the held atoms at the slab's back, and not in the modified layer."}}, "levels_eV": {"work_function_before_and_after": {"r²SCAN+rVV10": [5.24, 5.32], "RPBE": [4.99, 5.04], "rev-vdW-DF2": [5.44, 5.42]}, "its_change": {"r²SCAN+rVV10": 0.08, "RPBE": 0.06, "rev-vdW-DF2": -0.02}}, "other_structures": {"others_that_r²SCAN+rVV10_relaxed_to_within_0.01_to_0.2_eV_a_cell": 0, "some_with_other_sites_or_bonds (which needn't be the next lowest)": [{"r²SCAN+rVV10_energy_above_this_one_eV_a_cell": 0.84, "added_atoms": "9 H bonded to 3 Rh. Broken bonds of the surface's own: 48. New ones: 48."}]}, "structure": {"about": "Relaxed in r²SCAN+rVV10, in Cartesian Å, and without its 36 deepest atoms.", "cell": [[9.279, 0.0, 0.0], [-4.639, 8.036, 0.0], [0.0, 0.0, 28.0]], "added": ["H 2.32 1.33 11.72", "H -2.33 6.69 11.71", "H -0.02 2.66 11.71", "H 4.67 0.00 11.71", "H 0.02 5.36 11.71", "H 2.34 4.06 11.71", "H 6.94 4.01 11.71", "H 4.65 2.70 11.71", "H 4.60 8.02 11.71"], "others": ["Rh 1.55 2.68 10.76", "Rh -0.75 6.69 10.76", "Rh -3.11 8.02 10.76", "Rh 3.88 1.34 10.76", "Rh -0.78 4.01 10.76", "Rh 6.15 5.36 10.73", "Rh 8.46 1.32 10.73", "Rh 3.88 4.06 10.73", "Rh 6.19 2.66 10.73", "Rh 1.57 5.39 10.73", "Rh 6.22 0.00 10.70", "Rh 3.84 6.68 10.70", "Rh 3.09 0.00 8.56", "Rh 0.78 1.34 8.55", "Rh -1.55 5.36 8.55", "Rh 3.09 2.68 8.55", "Rh 0.77 4.02 8.55", "Rh -1.54 2.68 8.54", "Rh 0.77 6.70 8.54", "Rh -3.86 6.70 8.54", "Rh 5.41 1.34 8.54", "Rh 5.41 4.02 8.54", "Rh 3.10 8.04 8.53", "Rh 3.09 5.35 8.53"]}, "second_search": {"method": "A random sample of series was searched again, twice as hard and from another seed, with the same DFT. The rest of this record is the first search's.", "lowest_structure_in_r²SCAN+rVV10": "The added atoms lie on the surface, and break none of its back bonds.", "mean_energy_of 1/2 H₂(g) → H(surface), eV": {"r²SCAN+rVV10": -0.61, "RPBE": -0.33, "rev-vdW-DF2": -0.49}, "change_of_the_work_function_eV": {"r²SCAN+rVV10": 0.08, "RPBE": 0.06, "rev-vdW-DF2": -0.02}}, "notes_on_the_results": {"doubts": ["It's magnetic in r²SCAN+rVV10 (7.0 μB over all atoms) but hardly or not at all in RPBE, so that may be r²SCAN's known excess of magnetism.", "In r²SCAN+rVV10 the program warned of: unconfirmed state.", "In RPBE the program warned of: unconfirmed state.", "In rev-vdW-DF2 the program warned of: unconfirmed state.", "Of the starting surface: It's magnetic in r²SCAN+rVV10 (10.3 μB over all atoms) but hardly or not at all in RPBE, so that may be r²SCAN's known excess of magnetism."]}, "run_times": ["r²SCAN+rVV10 relaxation of the starting surface in our DFT code, with other functionals' single points (60 atoms): 2,460 s on 16 vCPUs (AMD EPYC).", "r²SCAN+rVV10 relaxations of a gas in our DFT code, with other functionals' single points, 3 runs (1 to 2 atoms): 29 to 394 s each on 8 vCPUs (AMD EPYC).", "relaxations with the treatment undone, on the learned potential PET-MAD-S (1.6): 12 s on 32 vCPUs (AMD EPYC 9755).", "r²SCAN+rVV10 relaxations of the surfaces that products leave behind, in our DFT code, with other functionals' single points, 2 runs (59 to 68 atoms): 1,596 to 2,145 s each on 32 vCPUs (AMD EPYC).", "basin hopping on the learned potentials PET-MAD-XS and PET-MAD-S (1.6), 4 runs (69 atoms): 1,447 to 3,432 s each on 16 vCPUs (AMD EPYC).", "r²SCAN+rVV10 relaxations of a coverage's candidates in our DFT code, with other functionals' single points, 2 runs (69 atoms): 9,894 to 10,004 s each on 32 vCPUs (AMD EPYC).", "relaxations with a learned potential, and not DFT (69 atoms): 2 s on one shared H100."]}